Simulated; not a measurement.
{"formula": "K7CaGd2B15O30", "space_group": "R32", "property": "effective masses", "method": {"name": "r²SCAN without spin–orbit coupling or phonons, as the bare bands' conductivity masses, averaged over each edge's carriers at 300 K", "program": "The DFT code and BoltzTraP2 26.3.1", "known_error": "We have no test on magnets or on bands as narrow as its holes', whose masses depend strongly on the functional, and whose real carriers often hop as small polarons."}, "notes": ["A carrier's mass is the harmonic mean over directions.", "The distance to the next band is the least at one k-point, among the states within 0.1 eV of the edge.", "A density-of-states mass is that of one band with both spins which would hold as many carriers.", "Spin–orbit coupling on its heavy atoms can change the masses markedly.", "The moments are held in their order, which a real crystal may have lost at 300 K. Another order, even of nearly the same energy, can halve or double a heavy mass.", "Coordinates of k are in the reciprocal axes of the conventional cell.", "The remaining notes are on the crystal's structure and ground state.", "The gap in r²SCAN is typically 20 to 30% too narrow, by our tests.", "r²SCAN can choose the wrong magnetic order, or give one to a crystal that really has none."], "caution": "The crystal's structure or ground state is in some doubt; see the notes after the results.", "structure": {"cell": {"a": 13.43, "c": 14.934}, "sites": [["K", "3a", 0, 0, 0], ["K", "9d", 0.4967, 0, 0], ["K", "9e", 0.4687, 0, 0.5], ["Ca", "3b", 0, 0, 0.5], ["Gd", "6c", 0, 0, 0.2768], ["B", "9d", 0.7529, 0, 0], ["B", "18f", 0.0801, 0.5626, 0.2741], ["B", "18f", 0.0972, 0.8679, 0.1385], ["O", "18f", 0.0061, 0.8206, 0.0796], ["O", "18f", 0.0122, 0.4971, 0.2018], ["O", "18f", 0.0286, 0.5928, 0.3407], ["O", "18f", 0.0569, 0.1659, 0.2022], ["O", "18f", 0.0685, 0.1426, 0.6119]], "relaxed_in": "r²SCAN", "starting_structure": "a measured one from the Crystallography Open Database"}, "values": {"electron_mass_mₑ": 0.66, "electron_masses_by_direction_mₑ": {"in the ab plane": 0.67, "along c": 0.66}, "electron_density_of_states_mass_mₑ": 0.65, "effective_density_of_conduction_states_at_300_K_per_cm3": 1.3e+19, "conduction_bottom_at": "Γ", "distance_to_the_next_conduction_band_of_its_spin_eV": 0.4, "distance_to_the_conduction_bottom_of_the_other_spin_eV": 0.0, "hole_mass_mₑ": 4.0, "hole_masses_by_direction_mₑ": {"in the ab plane": 3.8, "along c": 4.5}, "hole_density_of_states_mass_mₑ": 6.6, "effective_density_of_valence_states_at_300_K_per_cm3": 4.3e+20, "valence_top_at": "zone-boundary point k = (0.5, 0.5, 0)", "distance_to_the_next_valence_band_of_its_spin_eV": 0.01, "distance_to_the_valence_top_of_the_other_spin_eV": 0.11}, "ground_state": {"method": "r²SCAN", "program": "dft", "energy_above_hull_meV_per_atom": 6, "magnetic_order": "ferromagnetic", "kind_of_order_is_decided_in_this_method": false}, "notes_on_the_results": {"notes": ["The remaining notes are on the crystal's structure and ground state.", "The magnetic order is undecided, since the lowest states are too close to rank with confidence."]}, "run_times": {"this_property": ["r²SCAN single point with band energies, 8 runs (55 atoms, 54 k-points, spin-polarised): from 63 s (bands at 16 k-points) to 6.1 min (bands at 160 k-points) on 16 vCPUs (AMD EPYC), summing to 32 min.", "BoltzTraP2, band interpolation and Boltzmann transport (55 atoms, 18 bands, 353 irreducible k-points): 4 s on 4 vCPUs (Intel Xeon).", "Together these used 8.6 vCPU-hours."]}}